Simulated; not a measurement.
{"formula": "GdPt2InSi", "space_group": "P4/nmm", "property": "electric field gradients and quadrupole couplings", "method": {"name": "r²SCAN", "program": "our DFT code", "known_error": "In our tests on 74 crystals, none a known magnet or with a U, 83 quadrupole couplings lay typically 10% from the measured ones, but small ones can be far off, and in four salts with nearly degenerate d orbitals Fe's Mössbauer splittings were mostly 1.6 to 3 times too large."}, "notes": ["The gradients are for atoms at rest. Vzz is the tensor's principal value of largest size. A coupling is the size of eQVzz/h, for the isotope's tabulated quadrupole moment Q (Stone, IAEA, INDC(NDS)-0833, 2021). A site's number counts its element's sites in the structure's order. The gradients are calculated with harder PAW data than usual, which can change the gradients at elements other than Pt by about a tenth.", "Spin–orbit coupling is left out, which can move the gradients at and beside Gd, Pt and In. In our tests it moved some heavy elements' by next to nothing, and Bi's in Bi₂Se₃ by over half.", "The gradient at Gd is less sure than the known error says: in our tests on three metals, Gd's was 0.4 to 1.6 times the measured one.", "The gradients are those of the magnetic state, whose order, uneven filling of the orbitals or slight distortion can give a site a gradient or an asymmetry that the structure's symmetry forbids. Where it makes a site's atoms differ, the largest is given. An NQR line leaves out the hyperfine field of that order, which would split it.", "The remaining notes are on the crystal's structure and ground state.", "r²SCAN can choose the wrong magnetic order in a metal."], "caution": "Some of these results are doubtful; see the notes after them.", "structure": {"origin_choice": 2, "cell": {"a": 4.208, "c": 10.887}, "sites": [["Gd", "2c", 0.25, 0.25, 0.2338], ["Pt", "2a", 0.75, 0.25, 0], ["Pt", "2c", 0.25, 0.25, 0.6698], ["In", "2b", 0.75, 0.25, 0.5], ["Si", "2c", 0.25, 0.25, 0.8822]], "relaxed_in": "r²SCAN", "starting_structure": "a calculated one from the Open Quantum Materials Database"}, "values": {"sites": {"Gd": {"Vzz_1e21_V_per_m2": 10.3, "asymmetry": 0.01, "isotope": "155Gd", "quadrupole_coupling_size_MHz": 318, "highest_NQR_line_MHz": 159}, "In": {"Vzz_1e21_V_per_m2": -5.27, "asymmetry": 0.05, "isotope": "115In", "quadrupole_coupling_size_MHz": 98.5, "highest_NQR_line_MHz": 16.4}, "Si": {"Vzz_1e21_V_per_m2": -1.85, "asymmetry": 0.0}}}, "ground_state": {"method": "r²SCAN", "program": "our DFT code", "energy_above_hull_meV_per_atom": 0, "magnetic_order": "antiferromagnetic"}, "notes_on_the_results": {"notes": ["At Pt1, a coarser mesh of k-points changes the gradient by 24%.", "By Löwdin's projections, Pt1's d orbitals hold 8.99 electrons, and dxy + dx²−y² − (dxz + dyz)/2 − dz² is −0.03, with z along the axis of Vzz; Pt2's d orbitals hold 9.05 electrons, and dxy + dx²−y² − (dxz + dyz)/2 − dz² is +0.09, with z along the axis of Vzz. These counts move charge from anions to cations, so they compare only between sites with like neighbours, and to about 0.03 electron. A positive imbalance makes Vzz more positive, but uneven p orbitals, which aren't counted, often outweigh it.", "The gradient at Pt1 and Pt2 is what is left of large parts that cancel. In our repeats of gradients over 0.3 × 10²¹ V/m² that passed our other checks, our DFT code's and VASP's sizes differed by over a quarter at 3 of 36 sites of Pd and 12 of 55 of Pt.", "At Gd, In and Si, a coarser mesh of k-points may change the gradient by up to a quarter, or by 0.04 × 10²¹ V/m² where it is small."]}, "run_times": {"this_property": ["Our DFT code, r²SCAN single point with electric field gradients, 2 runs (20 atoms, spin-polarised, 800 eV cutoff): 3.0 min (216 k-points) and 4.5 min (486 k-points) on 16 vCPUs (Intel Xeon).", "Our DFT code, r²SCAN single point (20 atoms, 216 k-points, spin-polarised): 2.3 min on 16 vCPUs (Intel Xeon).", "Together these used 2.6 vCPU-hours."]}}